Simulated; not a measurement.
{"formula": "DyAl3Cl12", "space_group": "P3_112", "property": "point defect", "of": {"defect": "Dy vacancy"}, "method": {"name": "r²SCAN+rVV10 supercell at one k-point, searched from several starting structures in PBEsol, corrected for its size, and set against HSE06's band edges", "program": "VASP 6.6.1, with our DFT code for the band edges and the permittivity, and pydefect 0.10.1 for the correction"}, "notes": ["Only the nearest neighbours are listed, so longer bonds may be left out.", "The remaining notes are on the crystal's structure and ground state.", "Dy is calculated as trivalent, with its 4f electrons held in the core, so their moment and levels are left out. Its PAW file is pslibrary's, regenerated with an added f projector that was set by agreement with VASP.", "The gap in r²SCAN+rVV10 is usually too narrow, but the 4f levels that are left out, above all Pr's and Tb's, can really lie inside a wide gap, and make the real one narrower still."], "caution": "Some of these results are doubtful; see the notes after them.", "values": {"stable_charges": null, "transition_levels": null, "formation_energy_with_fermi_level_at_valence_band_top_eV": null, "formation_energy_with_fermi_level_in_mid_gap_eV": null}, "structure": {"cell": {"a": 10.331, "c": 15.305}, "sites": [["Dy", "3a", 0.1689, 0.8311, "1/3"], ["Al", "3b", 0.9286, 0.0714, "5/6"], ["Al", "6c", 0.0305, 0.4434, 0.2653], ["Cl", "6c", 0.0092, 0.1754, 0.5147], ["Cl", "6c", 0.0208, 0.4775, 0.6087], ["Cl", "6c", 0.1589, 0.3401, 0.2846], ["Cl", "6c", 0.1616, 0.5028, 0.8041], ["Cl", "6c", 0.2796, 0.1297, 0.3849], ["Cl", "6c", 0.5007, 0.1808, 0.8753]], "relaxed_in": "r²SCAN+rVV10", "starting_structure": "a measured one from the Crystallography Open Database"}, "ground_state": {"method": "r²SCAN+rVV10", "program": "our DFT code", "energy_above_hull_meV_per_atom": 39, "magnetic_order_without_4f_moments": "none"}, "notes_on_the_results": {"notes": ["Charges from +1 to −3 were calculated, in a supercell of 48 atoms whose images lie 10.3 Å apart. There, at one mean-value k-point, away from Γ, VASP relaxed 38 defect structures with PBEsol, and then, with r²SCAN+rVV10, the best at each charge that the defect held. A relaxation stops, often at its first step in the second functional, once it is predicted to gain under 4 meV more in the first or 8 meV in the second, and that gain is counted. One that runs out of steps may have up to 50 meV left. The size correction (after Kumagai and Oba) uses a static permittivity taken as 3.9. In our DFT code's perturbation theory with r²SCAN a polar vibration is too near zero in frequency to fix the permittivity, and that vibration is taken as real and very soft.", "The band edges are HSE06's, by our DFT code, 5.7 eV apart. Aligned by the mean electrostatic potential, HSE06's valence-band top lies 0.61 eV below r²SCAN+rVV10's, and its conduction-band bottom 0.33 eV above r²SCAN+rVV10's, whose gap is 4.76 eV with the supercell's settings. The 4f electrons of Dy are held in the core, so any band edge, level or trapping that they would bring is left out. Unless it is said below, a deep level stays put while those edges move, so its depth changes by that edge's shift.", "The defect's levels aren't settled, since at a charge of +1 the whole cell rearranged. Started from the same rearrangement, the perfect supercell gains nothing that matters in PBEsol, so the rearrangement is the defect's own, and reaches too far for this cell.", "The study goes on without counting those runs of the defect, so none of the numbers below is settled. That leaves no calculated state at a charge of +1, though one there may be stable. It may lie far lower, so any formation energy below may be far too high, and any charge beyond those that were calculated is a guess. As the Fermi level rises through the gap, the defect's charge goes from 0 to −1, then −2, then −3. (0/−1) isn't settled: at a charge of 0, its hole might trap itself in so polar a crystal, and no distortion that would trap it was calculated. (−1/−2) isn't settled: it comes out 2.06 eV above the valence-band top and 3.65 eV below the conduction-band bottom, but would move towards the trapped hole's level by as much as that one is too deep. The crossing (−1/−3) doesn't depend on that, and lies 2.92 eV above the valence-band top. (−2/−3) lies 3.77 eV above the valence-band top and 1.93 eV below the conduction-band bottom: its hole traps itself on a pair of Cl that were 3.51 Å apart. That comes from the closed shell's own orbital, counted from the band edge, which avoids the self-interaction that spreads such a carrier. This level moves with that edge, so HSE06's shift is no part of its depth. It isn't known whether the defect can turn positive.", "At a charge of −3, one Cl atom nearby moves 1.1 Å, and then has 2 Al at 2.25 to 2.49 Å, while 6 other Cl atoms move 0.5 to 1.0 Å. At a charge of −1, one Cl atom nearby moves 2.1 Å towards the site, and then has 2 Cl at 2.23 to 2.33 Å, while 2 other Cl atoms move 1.5 Å. At a charge of −2 the defect has the trapped hole. It is shared by two Cl, which close from 3.51 to 2.72 Å and hold 52% and 44% of its orbital.", "Formation energy, not settled: 1.78 eV with the Fermi level in mid-gap (5.17 eV or less at the valence-band top and −5.86 eV at the conduction-band bottom), under the conditions of growth that favour the defect most, with a chemical potential, counted from the element at 0 K, of −7.27 eV for Dy, in equilibrium with Cl₂ gas at 1000 K and 1 bar and solid DyCl₃ from the Materials Project. Under the conditions that favour it least, it costs 3.82 eV more. Where the energy is below zero, the defect would form until it had moved the Fermi level. The competing phases have Dy only as trivalent, so a real phase with another valence could raise the defect's least cost. These energies put the crystal 39 meV per atom above its competing phases of other formulas, so it is taken as level with them, which narrows the chemical potentials' range or fixes them.", "At a charge of −2 the defect can capture an electron from the conduction-band bottom, which frees 1.93 eV. Its luminescence isn't settled, since its levels aren't, so these numbers are only for information. The atoms then move, by 13.9 amu^½ Å in mass-weighted distance, and give 1.73 eV to phonons, so the emission peaks at 0.20 eV. Of that relaxation, 0.46 eV is the correction for the cell's size, mostly for the ions' polarisation beyond it. The motion and its forces are only those within the cell. By the forces that set off that motion, the phonons' mean energy is 33 meV, and so the Huang–Rhys factor is 52. That makes the band 0.56 eV wide at half its height in the cold, and 0.75 eV at 300 K. The two states' parabolas cross 0.01 eV up, which is the classical barrier to capture without light. Any error in HSE06's gap passes into these energies.", "At a charge of +1 and −1 at least one starting structure didn't settle, or rearranged the whole cell, and is left out. At a charge of −1 or above, the vacancy's holes can bond the anions around it in many ways. So further starting structures brought those anions together, or moved one towards the empty site. The most promising new structures, if any, were also relaxed in r²SCAN+rVV10, and count where it finds them clearly lower. A still lower one isn't ruled out.", "These further numbers aren't settled. A state at a charge of 0 isn't counted, since this method can't put a further, loosely held hole on the same footing as the trapped first one. A state at a charge of +1 isn't counted, since the whole cell rearranged. If they are counted, then by r²SCAN+rVV10's own states, at +1, 0, −1, −2 and −3, without the trapped one, (0/−1) lies 1.46 eV inside the valence band, and (+1/−1) lies 0.98 eV above the valence-band top. A carrier in a wide orbital is counted from its band edge there, and moves with it from r²SCAN to HSE06. The energy of so spread a hole depends on the cell. At its one k-point, the perfect crystal's highest filled level lies 0.02 eV below the valence-band top.", "The remaining notes are on the crystal's structure and ground state.", "Its volume ends 5% smaller than in the measured structure from which it began. The calculation leaves out thermal and zero-point expansion."], "on_the_method": {"known_error": "This sort of defect wasn't checked systematically, but donors' levels deeper than 0.1 eV were 0.4 eV from measured ones on average, and anion vacancies' 0.6 eV; formation energies were 0.5 eV off for Schottky and Frenkel pairs, nearly all in halides, and a like calculation of neutral oxygen vacancies was 0.8 eV off."}}, "run_times": {"this_property": ["Our DFT code, r²SCAN single point (48 atoms, 12 k-points): 48 s on 4 vCPUs (AMD EPYC).", "Our DFT code, r²SCAN single point (48 atoms, 48 k-points): 26 s on 16 vCPUs (AMD EPYC).", "Our DFT code, r²SCAN single point with band energies, 3 runs (48 atoms): from 18 s (12 k-points, bands at 3 k-points) to 33 s (12 k-points, bands at 18 k-points) on 16 vCPUs (AMD EPYC), summing to 70 s.", "Our DFT code, HSE06 single point (48 atoms, 3 k-points): 2.0 min on 32 vCPUs (AMD EPYC).", "Our DFT code, r²SCAN DFPT Γ-point phonons, permittivity and Born charges with their ground state (48 atoms, 12 k-points): 90 min on 16 vCPUs (AMD EPYC).", "pydefect, finite-size charge corrections, 51 runs: 1 to 5 s each on 4 vCPUs (AMD EPYC), summing to 1.9 min.", "Its runs, timed or not, include those on the perfect crystal, and any on an element, but not those behind its hull of competing phases."]}}